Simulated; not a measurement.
{"formula": "Ca3Mg3Zn8", "space_group": "Immm", "property": "relaxed structure and formation energy", "method": {"name": "r²SCAN", "program": "dft", "known_error": "On alloys and other crystals with few anions or none in our tests, it missed measured formation enthalpies by 0.05 eV per atom and volumes by 1.5% on average. Its competing phases and elements may have used any of our builds. Put on one zero, their energies agreed within 0.13 meV per atom in nine of ten, but about one magnetic run in fifty ended in another state."}, "notes": ["A learned potential took the relaxation's first steps, and DFT finished it. No distortion of lower symmetry was looked for, except any that an order of spins or orbitals brings, so the crystal may be unstable against one.", "The hull is built from a list of measured and predicted phases of these elements, in the same method. Most of those were relaxed by a learned potential and then loosely by DFT, which in a few left the potential's cell as it was.", "The states at the Fermi level are averaged over about 0.1 eV.", "A label such as Ca1 counts that element's sites, in the structure's order.", "The formation energy is relative to fcc Ca, hcp Mg and hcp Zn.", "Our list of phases has no other structure of this formula, so none was compared."], "values": {"formation_energy_eV_per_atom": -0.235, "energy_above_hull_meV_per_atom": 14, "cohesive_energy_eV_per_atom": 1.89, "band_gap_eV": 0.0, "states_at_fermi_level_per_eV_per_atom": 0.41, "unenhanced_sommerfeld_coefficient_mJ_per_K2_per_mol_of_atoms": 0.96, "density_g_per_cm3": 4.23, "volume_Å3_per_atom": 20.07, "magnetic_order": "none", "dimensions_of_bonding": 3, "is_polar": false, "nearest_neighbours_Å": {"Zn–Zn": 2.55, "Mg–Zn": 2.71, "Ca–Zn": 3.1}, "neighbours": {"Ca1": "12 Zn (4 at 3.17 and 8 at 3.49 Å) and 4 Mg at 3.47 Å", "Ca2": "12 Zn at 3.10 to 3.31 Å and 4 Mg (2 at 3.39 and 2 at 3.60 Å)", "Mg1": "4 Zn at 2.86 Å, 4 Mg at 2.95 Å and 4 Ca at 3.60 Å [cuboctahedron]", "Mg2": "6 Zn (2 at 2.71 and 4 at 3.00 Å), 2 Mg at 2.95 Å and 4 Ca (2 at 3.39 and 2 at 3.47 Å)", "Zn1": "3 Zn (2 at 2.58 and 1 at 2.66 Å), 3 Mg (1 at 2.86 and 2 at 3.00 Å) and 4 Ca (3 at 3.17 and 1 at 3.24 Å)", "Zn2": "4 Zn (1 at 2.55, 2 at 2.58 and 1 at 2.66 Å), 1 Mg at 2.71 Å and 5 Ca (2 at 3.10, 1 at 3.31 and 2 at 3.49 Å)"}, "lowest_mixture_of_other_formulas": [{"formula": "CaMgZn5", "space_group": "Pnma", "share_of_atoms": 0.5, "formation_energy_eV_per_atom": -0.263, "structure_is_from": "Alexandria"}, {"formula": "CaMg2Zn", "space_group": "Cmcm", "share_of_atoms": 0.286, "formation_energy_eV_per_atom": -0.175, "structure_is_from": "OQMD"}, {"formula": "CaZn2", "space_group": "Imma", "share_of_atoms": 0.214, "formation_energy_eV_per_atom": -0.318, "structure_is_from": "the Materials Project"}], "energy_above_that_mixture_meV_per_atom": 14}, "structure": {"cell": {"a": 4.501, "b": 9.101, "c": 13.721}, "sites": [["Ca", "2a", 0, 0, 0], ["Ca", "4i", 0, 0, 0.2956], ["Mg", "2d", 0.5, 0, 0.5], ["Mg", "4h", 0, 0.2096, 0.5], ["Zn", "8l", 0, 0.2727, 0.1441], ["Zn", "8l", 0, 0.3596, 0.3294]], "relaxed_in": "r²SCAN", "before_relaxation": {"source": "a calculated one from the Alexandria database", "space_group": "Immm", "cell": {"a": 4.528, "b": 9.282, "c": 13.781}, "sites": [["Ca", "2a", 0, 0, 0], ["Ca", "4i", 0, 0, 0.2951], ["Mg", "2d", 0.5, 0, 0.5], ["Mg", "4h", 0, 0.21, 0.5], ["Zn", "8l", 0, 0.2744, 0.142], ["Zn", "8l", 0, 0.3604, 0.3294]]}}, "notes_on_the_results": {"notes": ["The relaxed crystal is itself among the listed phases, one from Alexandria.", "No lower state came from starting with parallel spins."]}, "run_times": {"relaxation_and_ground_state": ["The learned potential PET-MAD, first guess at the structure, which DFT may not use (14 atoms): 14 s on 4 vCPUs (AMD EPYC).", "r²SCAN single point, 2 runs (14 atoms): 15 s (135 k-points, light settings) and 20 s (45 k-points, spin-polarised) on 4 vCPUs (AMD EPYC).", "r²SCAN single point, 3 runs (14 atoms): from 9 s (135 k-points, spin-polarised, light settings) to 16 s (324 k-points) on 16 vCPUs (AMD EPYC), summing to 36 s.", "r²SCAN relaxation (14 atoms, 135 k-points, 6 steps): 10 s on 16 vCPUs (AMD EPYC).", "r²SCAN single point with band energies (14 atoms, 144 k-points, bands at 135 k-points): 20 s on 16 vCPUs (AMD EPYC).", "Together these used 21 vCPU-minutes."]}}